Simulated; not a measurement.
{"material": "amorphous Zr₀.₇P₀.₃O₁.₃₁N₀.₅₆ on monolayer WSe₂", "family": "amorphous insulators on monolayer channels", "design": {"channel": "WSe2", "host": "Zr", "guest": "P", "share": 0.3, "nitrogen": 0.3}, "what": "one periodic stack of amorphous Zr₀.₇P₀.₃O₁.₃₁N₀.₅₆ and monolayer WSe₂, with two interfaces", "formula": "W12Zr30H8N25O59P13Se24", "method": "A stack is periodic, with one perfect trigonal prismatic sheet of 12 formula units between the two faces of a film of the insulator. The film was melted and quenched alone by the learned potential PET-MAD, with every mass set to 25 u, and four hydrogens on each face, which extra anions balance (two H₂O in an oxide). Restraints kept it within 21 Å, the anions apart, and each hydrogen on an anion near its face. That potential, with D3's dispersion, laid the sheet on the film and set the stack's height. Then r²SCAN+rVV10 relaxed its atoms for up to about eight steps at Γ, and r²SCAN at one other k-point lined up the sheet and the film's middle by the potentials at their atoms. The insulator's edges are medians over 6 cells of the glass alone, which PET-MAD quenched and r²SCAN relaxed. They are from PBE0 with 1/ε∞ of exact exchange, in one snapshot of PET-MAD's zero-point and 300 K vibrations. The sheet is cut from the 2H crystal, as r²SCAN+rVV10 relaxes that. Its edges are the free sheet's in HSE06, each moved as spin–orbit coupling moves r²SCAN's. The code is our DFT code, but for the crystal, the spin–orbit shifts and the glass's ε∞, which are VASP's.", "check_against_measurements": {"summary": "This method failed its check, against 20 barriers for holes by photoemission on MoS₂ and WS₂ of one or more layers. A change of insulator was 1.31 eV off (root mean square), where 0.5 was allowed and predicting no change gives 1.28. The values were 1.0 eV off, and the worst, one each of TiO₂ and ZnO, 2.5 eV. Three changes of channel on silica were 0.95 eV off, against 0.57. Six conduction edges by internal photoemission were from 0.4 eV too low to 1.4 eV too high. These figures are from before hydrogen was tethered to the anions in the melt. The channel's gap, which the barrier for electrons subtracts, is unchecked, as are the density, the permittivity and the bonds.", "properties": {}}, "caveats": ["The barriers rest on the dipoles of the film's faces, which the potential and the assumed amount of hydrogen set, and the standard errors leave that out. The potential feels no long-range field, and nothing keeps a film unpolarised. So a stack's barriers are for the film's middle, between faces whose own can differ by 2 eV. An insulator that is grown on a sheet may meet it quite differently, and its screening of the sheet's gap isn't included.", "A stack has a gap if r²SCAN gives it over 0.3 eV at its one k-point. The others are averaged in, and the mean is unsound if they are the majority.", "By our own rule, a cell is partly crystallised if its cations' strongest Bragg peak is over half a perfect crystal's. Glassy ones have 0.15 to 0.4 of it, and some lie between.", "The hybrid's gaps of these glasses can miss those of real films by about 2 eV either way. Silica's is 9.9 eV against a measured 8.9 (Afanas'ev and Stesmans, 2000).", "The quick quench leaves defects in some films, such as molecules of water, or silicon with under four anions."], "this_stack": {"electron_barrier_ev": 0.636, "hole_barrier_ev": 2.084, "r2scan_gap_at_one_k_point_ev": 0.468}, "mean_of_all_stacks": {"electron_barrier_ev": 0.914, "hole_barrier_ev": 1.806, "percent_with_a_gap": 75.0}, "partly_crystallised": false, "strongest_bragg_peak_of_the_cations": 0.317, "closest_pair_across_without_hydrogen": {"atoms": "Se–O", "angstrom": 3.05}, "hydrogens_on_no_anion": 0, "oxygens_with_two_or_more_hydrogens": 0, "quench_ps": 14.7, "structure_from_learned_potential": {"lattice_angstrom": [[11.424, 0.0, 0.0], [-5.712, 9.894, 0.0], [0.0, 0.0, 25.188]], "sites_fractional": [["W", 0.1594, 0.6558, 0.0571], ["Se", 0.8285, 0.3248, 0.9922], ["Se", 0.8276, 0.3241, 0.1246], ["W", 0.3275, 0.9913, 0.0573], ["Se", 0.9932, 0.6573, 0.9917], ["Se", 0.9952, 0.658, 0.1242], ["W", 0.1614, 0.158, 0.0583], ["Se", 0.8277, 0.8242, 0.9923], ["Se", 0.8282, 0.8246, 0.1246], ["W", 0.3278, 0.4904, 0.0583], ["Se", 0.9947, 0.1577, 0.9923], ["Se", 0.9947, 0.1576, 0.1244], ["W", 0.4945, 0.8234, 0.0572], ["Se", 0.1613, 0.4894, 0.9919], ["Se", 0.1614, 0.4914, 0.1241], ["W", 0.4946, 0.3244, 0.0583], ["Se", 0.1605, 0.9913, 0.9919], ["Se", 0.1618, 0.991, 0.124], ["W", 0.6614, 0.6575, 0.0585], ["Se", 0.3282, 0.3242, 0.9921], ["Se", 0.3279, 0.3243, 0.1247], ["W", 0.8281, 0.9908, 0.0583], ["Se", 0.4948, 0.6563, 0.992], ["Se", 0.4942, 0.658, 0.1242], ["W", 0.6614, 0.1581, 0.0581], ["Se", 0.3275, 0.8238, 0.9911], ["Se", 0.3262, 0.8226, 0.1214], ["W", 0.8279, 0.491, 0.0584], ["Se", 0.4953, 0.1586, 0.9919], ["Se", 0.4935, 0.1565, 0.1239], ["W", 0.9942, 0.8243, 0.0582], ["Se", 0.6615, 0.4911, 0.9924], ["Se", 0.6611, 0.4908, 0.1246], ["W", 0.9945, 0.3242, 0.0584], ["Se", 0.6621, 0.9915, 0.9919], ["Se", 0.6597, 0.99, 0.1239], ["Zr", 0.7569, 0.3577, 0.3947], ["O", 0.6507, 0.9354, 0.7903], ["O", 0.6779, 0.4806, 0.379], ["Zr", 0.573, 0.7498, 0.6274], ["O", 0.5013, 0.9223, 0.4209], ["O", 0.3829, 0.8934, 0.2332], ["N", 0.3942, 0.6667, 0.576], ["O", 0.9074, 0.3159, 0.4196], ["Zr", 0.2273, 0.5762, 0.6365], ["Zr", 0.8664, 0.1401, 0.4645], ["O", 0.1059, 0.4653, 0.5547], ["Zr", 0.8425, 0.341, 0.6607], ["O", 0.9359, 0.5641, 0.4036], ["O", 0.0293, 0.5217, 0.6483], ["O", 0.8095, 0.7704, 0.4926], ["Zr", 0.6942, 0.5412, 0.6343], ["O", 0.9377, 0.2152, 0.6202], ["Zr", 0.1024, 0.2883, 0.5641], ["O", 0.358, 0.1096, 0.6187], ["N", 0.8904, 0.0115, 0.7243], ["O", 0.3913, 0.9112, 0.6988], ["P", 0.3846, 0.4647, 0.2943], ["Zr", 0.1582, 0.9788, 0.6349], ["Zr", 0.037, 0.7098, 0.7408], ["N", 0.4209, 0.6941, 0.6922], ["O", 0.8099, 0.0693, 0.3905], ["O", 0.3224, 0.3732, 0.5478], ["Zr", 0.7993, 0.1205, 0.7595], ["O", 0.0911, 0.6894, 0.2795], ["Zr", 0.4606, 0.7382, 0.3735], ["P", 0.2337, 0.3103, 0.8117], ["Zr", 0.8917, 0.8741, 0.5564], ["P", 0.4494, 0.1581, 0.4511], ["N", 0.217, 0.3957, 0.6406], ["Zr", 0.9957, 0.4633, 0.4866], ["O", 0.6009, 0.6274, 0.5754], ["O", 0.9567, 0.2903, 0.7188], ["O", 0.6887, 0.1567, 0.7078], ["Zr", 0.4829, 0.4293, 0.3916], ["O", 0.0199, 0.1536, 0.2944], ["O", 0.0527, 0.8354, 0.4538], ["P", 0.5248, 0.8112, 0.8107], ["O", 0.4283, 0.0369, 0.3302], ["O", 0.1411, 0.3325, 0.8451], ["N", 0.7749, 0.4664, 0.6971], ["O", 0.0901, 0.0151, 0.3856], ["N", 0.3386, 0.2723, 0.8363], ["N", 0.5049, 0.7292, 0.462], ["O", 0.2021, 0.6722, 0.7163], ["O", 0.515, 0.8215, 0.8724], ["N", 0.0925, 0.9007, 0.5618], ["O", 0.0901, 0.3048, 0.4767], ["P", 0.0406, 0.8652, 0.3952], ["Zr", 0.5091, 0.0939, 0.6619], ["P", 0.0205, 0.0048, 0.7553], ["Zr", 0.4791, 0.2464, 0.7836], ["O", 0.9408, 0.079, 0.5301], ["Zr", 0.1019, 0.6154, 0.3601], ["O", 0.069, 0.7812, 0.6663], ["O", 0.1914, 0.0091, 0.2769], ["O", 0.7579, 0.2401, 0.3307], ["O", 0.048, 0.6524, 0.5144], ["P", 0.5229, 0.8726, 0.4753], ["N", 0.8343, 0.2534, 0.5201], ["N", 0.2403, 0.7746, 0.592], ["O", 0.4135, 0.0506, 0.8072], ["N", 0.0769, 0.5751, 0.8239], ["N", 0.1599, 0.5276, 0.4259], ["Zr", 0.1752, 0.1386, 0.3203], ["P", 0.3561, 0.7728, 0.7227], ["Zr", 0.5932, 0.0546, 0.3562], ["N", 0.6728, 0.1929, 0.6086], ["N", 0.6878, 0.3319, 0.7949], ["N", 0.3594, 0.3226, 0.3184], ["Zr", 0.202, 0.8588, 0.5082], ["P", 0.733, 0.4688, 0.7597], ["Zr", 0.7984, 0.6297, 0.4436], ["O", 0.1419, 0.0821, 0.7149], ["N", 0.4665, 0.573, 0.3416], ["O", 0.8272, 0.4625, 0.5936], ["N", 0.0381, 0.436, 0.3093], ["O", 0.6667, 0.9831, 0.4972], ["O", 0.8512, 0.6907, 0.594], ["P", 0.3854, 0.8045, 0.5726], ["O", 0.1315, 0.8236, 0.3647], ["O", 0.588, 0.5318, 0.4623], ["Zr", 0.0953, 0.2438, 0.6888], ["O", 0.5665, 0.3739, 0.5908], ["O", 0.7895, 0.4505, 0.4792], ["O", 0.1847, 0.8519, 0.784], ["O", 0.513, 0.9103, 0.6077], ["N", 0.388, 0.8045, 0.787], ["O", 0.585, 0.8845, 0.3294], ["O", 0.8899, 0.7748, 0.3822], ["P", 0.8531, 0.8585, 0.6952], ["O", 0.4632, 0.2078, 0.7081], ["O", 0.1564, 0.1618, 0.6168], ["O", 0.3285, 0.014, 0.456], ["N", 0.0641, 0.533, 0.8638], ["N", 0.5928, 0.4714, 0.7632], ["N", 0.5871, 0.189, 0.4196], ["Zr", 0.7626, 0.0913, 0.577], ["Zr", 0.0127, 0.6591, 0.5966], ["N", 0.269, 0.3604, 0.7517], ["O", 0.4894, 0.4826, 0.661], ["Zr", 0.3714, 0.3126, 0.6148], ["N", 0.9478, 0.8426, 0.7428], ["O", 0.8591, 0.2127, 0.8273], ["Zr", 0.2726, 0.8913, 0.2911], ["O", 0.0564, 0.0702, 0.8083], ["O", 0.8645, 0.5876, 0.7838], ["P", 0.1814, 0.4005, 0.4292], ["O", 0.2998, 0.7377, 0.3417], ["O", 0.7402, 0.9045, 0.5944], ["N", 0.7083, 0.731, 0.6849], ["O", 0.3294, 0.4417, 0.4417], ["O", 0.9421, 0.9163, 0.6439], ["O", 0.4946, 0.2116, 0.5081], ["O", 0.1291, 0.3008, 0.3815], ["O", 0.3918, 0.2392, 0.4232], ["Zr", 0.9357, 0.2256, 0.3422], ["Zr", 0.4711, 0.5385, 0.7364], ["Zr", 0.6839, 0.3159, 0.5427], ["N", 0.4059, 0.8681, 0.5139], ["Zr", 0.4693, 0.568, 0.5142], ["O", 0.522, 0.6803, 0.7978], ["P", 0.3117, 0.8995, 0.8237], ["H", 0.9903, 0.4488, 0.2776], ["H", 0.4628, 0.9055, 0.216], ["H", 0.0125, 0.697, 0.2715], ["H", 0.1281, 0.4526, 0.2934], ["H", 0.3197, 0.2428, 0.8751], ["H", 0.5899, 0.8979, 0.8899], ["H", 0.7574, 0.3133, 0.8122], ["H", 0.9527, 0.2587, 0.8396]]}, "structure_after_r2scan": {"lattice_angstrom": [[11.424, 0.0, 0.0], [-5.712, 9.894, 0.0], [0.0, 0.0, 25.188]], "sites_fractional": [["W", 0.1486, 0.6264, 0.044], ["Se", 0.8163, 0.2946, 0.978], ["Se", 0.8161, 0.2945, 0.1109], ["W", 0.3161, 0.96, 0.0441], ["Se", 0.982, 0.6271, 0.9778], ["Se", 0.9826, 0.6271, 0.1106], ["W", 0.1486, 0.1265, 0.0447], ["Se", 0.8156, 0.7939, 0.9781], ["Se", 0.816, 0.7933, 0.111], ["W", 0.3162, 0.4607, 0.0447], ["Se", 0.9828, 0.1268, 0.9781], ["Se", 0.9831, 0.1273, 0.1113], ["W", 0.4815, 0.7923, 0.0443], ["Se", 0.1493, 0.4594, 0.9783], ["Se", 0.1489, 0.4603, 0.1107], ["W", 0.4826, 0.2934, 0.0444], ["Se", 0.149, 0.9601, 0.978], ["Se", 0.1496, 0.9598, 0.1107], ["W", 0.6489, 0.6271, 0.0445], ["Se", 0.3152, 0.2935, 0.9787], ["Se", 0.316, 0.2934, 0.1108], ["W", 0.8177, 0.9607, 0.045], ["Se", 0.4823, 0.6264, 0.978], ["Se", 0.4824, 0.6272, 0.111], ["W", 0.6493, 0.129, 0.0446], ["Se", 0.3156, 0.7928, 0.9777], ["Se", 0.3148, 0.7922, 0.1099], ["W", 0.8158, 0.4606, 0.0443], ["Se", 0.4826, 0.1273, 0.9777], ["Se", 0.4818, 0.1266, 0.1108], ["W", 0.9823, 0.7936, 0.0444], ["Se", 0.6489, 0.4606, 0.978], ["Se", 0.6491, 0.4603, 0.1106], ["W", 0.9822, 0.293, 0.0445], ["Se", 0.6512, 0.9621, 0.9799], ["Se", 0.6487, 0.9606, 0.1105], ["Zr", 0.7599, 0.3663, 0.3972], ["O", 0.6541, 0.9368, 0.792], ["O", 0.6827, 0.4923, 0.3832], ["Zr", 0.5795, 0.7613, 0.6321], ["O", 0.495, 0.9273, 0.4234], ["O", 0.3645, 0.8958, 0.2238], ["N", 0.4008, 0.6813, 0.5796], ["O", 0.9111, 0.3277, 0.4243], ["Zr", 0.2304, 0.5844, 0.6385], ["Zr", 0.8752, 0.1523, 0.4695], ["O", 0.1156, 0.4776, 0.558], ["Zr", 0.8466, 0.3461, 0.6656], ["O", 0.9401, 0.5716, 0.4065], ["O", 0.034, 0.5292, 0.6509], ["O", 0.8189, 0.7821, 0.4973], ["Zr", 0.699, 0.5489, 0.6392], ["O", 0.9476, 0.2357, 0.6253], ["Zr", 0.1117, 0.2993, 0.5658], ["O", 0.3636, 0.1227, 0.6242], ["N", 0.9013, 0.0291, 0.7286], ["O", 0.3955, 0.9191, 0.7028], ["P", 0.3898, 0.4692, 0.3001], ["Zr", 0.1646, 0.9905, 0.6381], ["Zr", 0.0374, 0.7181, 0.745], ["N", 0.4226, 0.6996, 0.6961], ["O", 0.7872, 0.0731, 0.3954], ["O", 0.3298, 0.3864, 0.5506], ["Zr", 0.803, 0.1311, 0.7656], ["O", 0.0889, 0.691, 0.2821], ["Zr", 0.4585, 0.7441, 0.3771], ["P", 0.2162, 0.2839, 0.8148], ["Zr", 0.8956, 0.8857, 0.5612], ["P", 0.4512, 0.1664, 0.4557], ["N", 0.2261, 0.4081, 0.6448], ["Zr", 0.9949, 0.4705, 0.4902], ["O", 0.6024, 0.6348, 0.5816], ["O", 0.9603, 0.2982, 0.7264], ["O", 0.6899, 0.1628, 0.7151], ["Zr", 0.4896, 0.4369, 0.3972], ["O", 0.0232, 0.1579, 0.3024], ["O", 0.0575, 0.8367, 0.4558], ["P", 0.5278, 0.8139, 0.8138], ["O", 0.4351, 0.0341, 0.3259], ["O", 0.1441, 0.3268, 0.8521], ["N", 0.7871, 0.4839, 0.7034], ["O", 0.0974, 0.0231, 0.3901], ["N", 0.3402, 0.2699, 0.8375], ["N", 0.5071, 0.7407, 0.4662], ["O", 0.2046, 0.6825, 0.719], ["O", 0.5136, 0.8273, 0.8749], ["N", 0.0978, 0.9161, 0.5646], ["O", 0.1033, 0.3164, 0.478], ["P", 0.0471, 0.8721, 0.3976], ["Zr", 0.5173, 0.1042, 0.6652], ["P", 0.0337, 0.0242, 0.7565], ["Zr", 0.4891, 0.2509, 0.789], ["O", 0.9506, 0.0937, 0.5364], ["Zr", 0.1032, 0.6219, 0.3619], ["O", 0.0712, 0.7915, 0.6705], ["O", 0.1909, 0.0155, 0.2804], ["O", 0.7617, 0.2494, 0.3354], ["O", 0.0493, 0.6616, 0.5203], ["P", 0.5233, 0.8844, 0.4783], ["N", 0.8425, 0.2737, 0.525], ["N", 0.2448, 0.788, 0.5968], ["O", 0.4187, 0.0525, 0.8113], ["N", 0.0645, 0.5638, 0.8169], ["N", 0.1674, 0.541, 0.4284], ["Zr", 0.1797, 0.1455, 0.3244], ["P", 0.3588, 0.7802, 0.7257], ["Zr", 0.6005, 0.062, 0.3601], ["N", 0.6816, 0.2088, 0.6156], ["N", 0.6989, 0.3454, 0.8002], ["N", 0.3686, 0.3293, 0.3225], ["Zr", 0.2043, 0.8683, 0.5125], ["P", 0.7383, 0.4829, 0.7655], ["Zr", 0.8056, 0.6406, 0.4478], ["O", 0.1516, 0.0956, 0.7152], ["N", 0.4711, 0.5802, 0.345], ["O", 0.828, 0.4744, 0.6002], ["N", 0.0263, 0.4358, 0.3124], ["O", 0.6644, 0.9949, 0.4996], ["O", 0.8547, 0.7022, 0.5987], ["P", 0.389, 0.8177, 0.5765], ["O", 0.1373, 0.8321, 0.3662], ["O", 0.5956, 0.5474, 0.4663], ["Zr", 0.0969, 0.2556, 0.6904], ["O", 0.57, 0.3828, 0.5954], ["O", 0.7918, 0.463, 0.4822], ["O", 0.1885, 0.8554, 0.7895], ["O", 0.5157, 0.9228, 0.6114], ["N", 0.3903, 0.8087, 0.7903], ["O", 0.5828, 0.8855, 0.333], ["O", 0.896, 0.7838, 0.385], ["P", 0.861, 0.8732, 0.7], ["O", 0.4725, 0.2165, 0.7139], ["O", 0.1615, 0.1739, 0.6184], ["O", 0.3279, 0.0226, 0.4587], ["N", 0.0561, 0.5169, 0.8557], ["N", 0.5929, 0.4753, 0.7683], ["N", 0.5823, 0.1987, 0.4195], ["Zr", 0.7739, 0.1058, 0.5767], ["Zr", 0.0128, 0.6661, 0.6014], ["N", 0.2613, 0.3557, 0.7572], ["O", 0.4939, 0.4875, 0.6678], ["Zr", 0.3773, 0.324, 0.6182], ["N", 0.9605, 0.8619, 0.7483], ["O", 0.8548, 0.2152, 0.8352], ["Zr", 0.2735, 0.8967, 0.2899], ["O", 0.0846, 0.1085, 0.8073], ["O", 0.8644, 0.6064, 0.7903], ["P", 0.1922, 0.4162, 0.432], ["O", 0.3001, 0.7405, 0.3415], ["O", 0.7417, 0.9135, 0.5971], ["N", 0.7176, 0.7467, 0.6892], ["O", 0.3411, 0.4606, 0.4449], ["O", 0.9493, 0.9298, 0.6484], ["O", 0.5014, 0.2096, 0.5132], ["O", 0.146, 0.3225, 0.3828], ["O", 0.3921, 0.2531, 0.4337], ["Zr", 0.9375, 0.2295, 0.3521], ["Zr", 0.4608, 0.5304, 0.7433], ["Zr", 0.6913, 0.3226, 0.5478], ["N", 0.4062, 0.8784, 0.5175], ["Zr", 0.4758, 0.5817, 0.5181], ["O", 0.5201, 0.68, 0.8019], ["P", 0.3186, 0.9003, 0.827], ["H", 0.9648, 0.44, 0.2845], ["H", 0.4509, 0.9053, 0.2151], ["H", 0.0086, 0.6928, 0.272], ["H", 0.1077, 0.4532, 0.29], ["H", 0.3333, 0.2483, 0.8769], ["H", 0.5947, 0.8992, 0.8921], ["H", 0.7704, 0.3348, 0.8201], ["H", 0.9449, 0.2546, 0.8508]]}, "definitions": "The barrier for holes is the channel's valence edge less the insulator's, and that for electrons is the insulator's conduction edge less the channel's. By our own rule, the glass's valence edge passes over one filled level for every 20 anions, which in oxides usually puts it 0.2 to 0.7 eV under the highest, and with nitrogen can put it further. Its conduction edge passes over up to as many empty levels that are spread over fewer than ten atoms.", "run_times": ["r²SCAN and HSE06 on the channel in our DFT code, 2 runs (3 to 12 atoms): 24 to 45 s each on 16 vCPUs (AMD EPYC, Intel Xeon).", "melt, quench and vibrations of the glass with PET-MAD, 6 runs (106 atoms): 2,125 to 3,042 s each on 4 vCPUs (AMD EPYC).", "r²SCAN relaxation of the glass in our DFT code, 6 runs (106 atoms): 198 to 1,381 s each on 16 vCPUs (AMD EPYC, Intel Xeon).", "levels of the glass in our DFT code, once with HSE06 and twice with dielectric-dependent PBE0, 6 runs (106 atoms): 187 to 373 s each on 16 vCPUs (AMD EPYC).", "melt and quench of the film with PET-MAD, 16 runs (135 atoms): 894 to 3,313 s each on 4 vCPUs (AMD EPYC, Intel Xeon).", "relaxation of the sheet on the film with PET-MAD and D3, 16 runs (171 atoms): 545 to 846 s each on 4 vCPUs (AMD EPYC).", "r²SCAN+rVV10 relaxation of the stack in our DFT code, 16 runs (171 atoms): 83 to 213 s each on 16 vCPUs (AMD EPYC, Intel Xeon)."]}